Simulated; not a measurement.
{"formula": "HoNiSb", "space_group": "F-43m", "property": "relaxed structure and ground state", "method": {"name": "PBE", "program": "our DFT code", "in_general": "The crystal is relaxed with density functional theory in our DFT code, a plane-wave PAW code, using PBE, a GGA functional, with spin. DFT starts from a learned potential's guess (PET-MAD or PET-OMat) where that lies near the starting structure, and from the starting structure too where the guess goes far. A few collinear magnetic orders are tried wherever a moment survives, and the relaxation keeps the starting symmetry unless such an order lowers it. All this is at 0 K, for perfectly ordered crystals, without zero-point energy, spin–orbit coupling, a Hubbard U or long-range dispersion forces.", "caveats": ["Holding 4f in the core can leave false steps in formation energy against La and Lu, which keep it in the valence. We haven't measured them in PBE. A frozen 4f shell overstates the lanthanides' contraction. In our r²SCAN tests against measured cells, insulators' volumes were typically 2% too large with Pr or Nd and 1 to 2% too small with Dy to Tm, against 0.5% too large with Y, La or Lu.", "Our PAW files hold the 4f electrons of Ho in the core, as those of a trivalent ion, so its 4f moments and levels are left out unless a method treats that shell by name."]}, "notes": ["Ho is calculated as trivalent, with its 4f electrons held in the core, so their moment and levels are left out. Its PAW file is pslibrary's, regenerated by Quantum ESPRESSO 7.5's atomic code with an added f projector that was set by agreement with VASP.", "Holding 4f in the core can leave false steps in formation energy against La and Lu, which keep it in the valence. We haven't measured them in PBE. A frozen 4f shell overstates the lanthanides' contraction. In our r²SCAN tests against measured cells, insulators' volumes were typically 2% too large with Pr or Nd and 1 to 2% too small with Dy to Tm, against 0.5% too large with Y, La or Lu."], "values": {"volume_Å3_per_atom": 21.17, "density_g_per_cm3": 9.03, "formation_energy_eV_per_atom": -0.904, "band_gap_eV": 0.29, "least_direct_gap_eV": 1.17, "magnetic_order_without_4f_moments": "none"}, "structure": {"cell": {"a": 6.334}, "sites": [["Ho", "4a", 0, 0, 0], ["Ni", "4c", 0.25, 0.25, 0.25], ["Sb", "4b", 0.5, 0.5, 0.5]], "relaxed_in": "PBE", "starting_structure": "a measured one from the Crystallography Open Database", "before_relaxation": {"space_group": "F-43m", "cell": {"a": 6.29}, "sites": [["Ho", "4a", 0, 0, 0], ["Ni", "4c", 0.25, 0.25, 0.25], ["Sb", "4b", 0.5, 0.5, 0.5]]}}, "measured": ["Measured at an unlisted temperature: a = 6.290 Å (Proc. Rare Earth Res. Conf., 11th 2, 642, 1974; COD 1537832). The relaxed volume is 2.1% larger."], "notes_on_the_results": {"notes": ["Relaxed HoNiSb: space group F-43m, 3 atoms in the primitive cell, 21.17 Å³ per atom, 9.03 g/cm³", "Neighbours: Ho has 4 Ni at 2.74 Å and 6 Sb at 3.17 Å. Ni has 4 Sb at 2.74 Å and 4 Ho at 2.74 Å. Sb has 4 Ni at 2.74 Å and 6 Ho at 3.17 Å.", "Formation energy: −0.904 eV per atom, from hcp Ho (space group P6_3/mmc), ferromagnetic fcc Ni (space group Fm-3m) and rhombohedral Sb (space group R-3m).", "Magnetism: no moments survive from a start with parallel spins. Ho's 4f moment is left out, since its 4f electrons are held in the core.", "Band gap (PBE): 0.29 eV, indirect, from Γ to X. The least direct gap is 1.17 eV, at a point near k = (0.17, 0.06, 0). Here k is in the reciprocal axes of the conventional cell."]}, "run_times": {"this_calculation": ["The learned potential PET-OMat, first guess at the structure, which DFT may not use (3 atoms): 7 s on 4 vCPUs (Intel Xeon).", "Our DFT code, PBE single point, 5 runs (3 atoms): from 2 s (6×6×6 k-mesh, light settings) to 4 s (5×5×5 k-mesh, spin-polarised) on 4 vCPUs (Intel Xeon), summing to 15 s.", "Our DFT code, PBE relaxation (3 atoms, 7×7×7 k-mesh, 5 steps): 11 s on 4 vCPUs (Intel Xeon).", "Our DFT code, PBE single point with band energies, 3 runs (3 atoms, 7×7×7 k-mesh): from 4 s (bands at 11 k-points) to 5 s (bands at 73 k-points) on 4 vCPUs (Intel Xeon), summing to 13 s.", "Together these used 3.1 vCPU-minutes."]}}